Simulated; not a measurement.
{"title": "The residual resistivity of amorphous YSi", "composition, at.%": {"Y": 50.0, "Si": 50.0}, "the perfect crystal": "YSi (CrB type), Cmcm (63)", "series": ["The residual resistivity of amorphous Y–Si", "The residual resistivity of YSi (CrB type) as it loses its order", "The residual resistivity of amorphous silicides"], "method": "The Kubo–Greenwood formula, summed by our own script on the levels and velocities of plane-wave PAW DFT in VASP 6.6.1, in r²SCAN, PBEsol and LDA, all on structures that PBEsol relaxed at 400 eV on 2×2×2 k-points. Each method has one self-consistent run on each cell, on 8 other inequivalent k-points, at 400 eV, with a Gaussian smearing of 0.1 eV and the PBE PAW datasets Si and Y_sv. The runs have no spin, and no moments were tried. A periodic cell conducts perfectly by itself, so each one's conductivity, as a mean over directions, was summed with an added scattering rate η of 0.1 to 0.5 eV (a Lorentzian's half width), and fitted to 1/(ρ + aη) + cη. The result is the cells' mean ρ, and the extrapolation is our own. The atoms are at rest, so it leaves out phonons, as well as grain boundaries, surfaces, spin–orbit coupling and localisation beyond the cell.", "structures found by": "Three glasses of 140 atoms in a cube were quenched on the learned potential PET-MAD-XS, which has no spin, with every mass set to 40 u. Each random packing was held at 3200 K for 4 ps, cooled to 960 K at a fixed volume, in 20 ps, and then further at zero pressure. The learned potential PET-MAD relaxed its atoms, and PBEsol then relaxed those and its volume. That is a far faster quench than any real one, and a deposited film may be less dense, differently ordered, partly crystalline or of several phases.", "our tests": "We haven't tested the size of the glass's cell, or the speed of its quench.", "lab check": "This method missed its lab check on glasses. r²SCAN (or PBEsol, for one with moments) was off by a factor of 1.5 on average, where our limit for passing is 1.35, against the measured resistivities of 14 amorphous alloys of transition metals with Si, Al or N. It was too low for 12 of them, and sevenfold too low for the richest in Si. It also put two of Ti with Si in the wrong order, among three pairs that differ only in composition. All were of two elements, only one had N, and none had Cu, Ru, Rh, Ir, B, C, O or two transition metals.", "results": {"r²SCAN": {"the residual resistivity, in µΩ·cm": 295, "the same from each cell alone, µΩ·cm": [297, 285, 303], "the same from η of 0.2 to 0.6 eV, µΩ·cm": 296, "states at the Fermi level, per eV and atom": 0.54, "the perfect crystal's states there": 0.46, "energy over the perfect crystal, eV per atom": 0.275}, "PBEsol": {"the residual resistivity, in µΩ·cm": 270, "the same from each cell alone, µΩ·cm": [271, 265, 274], "the same from η of 0.2 to 0.6 eV, µΩ·cm": 270, "states at the Fermi level, per eV and atom": 0.61, "the perfect crystal's states there": 0.51, "energy over the perfect crystal, eV per atom": 0.283}, "LDA": {"the residual resistivity, in µΩ·cm": 270, "the same from each cell alone, µΩ·cm": [271, 264, 274], "the same from η of 0.2 to 0.6 eV, µΩ·cm": 269, "states at the Fermi level, per eV and atom": 0.62, "the perfect crystal's states there": 0.51, "energy over the perfect crystal, eV per atom": 0.286}}, "the methods' range, as % of their mean": 9, "each element's rough share of the states at the Fermi level within the atoms' spheres, in r²SCAN, %": {"Y": 87, "Si": 13}, "the relaxed cells, in PBEsol": {"density, g/cm³": 4.35, "the perfect crystal's density, g/cm³": 4.61, "swelling over the perfect crystal with as many atoms, % by volume (unsure by 0.5 points or more)": 6.0, "shortest and typical distance from an atom of the first element to the nearest of the second, Å": {"Si–Si": [2.26, 2.42], "Si–Y": [2.65, 2.82], "Y–Y": [3.0, 3.38]}}, "the first cell": {"vectors, Å": [[14.574, 0.0, 0.0], [0.0, 14.574, 0.0], [0.0, 0.0, 14.574]], "atoms, Å": [["Si", 13.23, 2.34, 2.32], ["Si", 10.56, 1.14, 6.38], ["Si", 8.32, 3.11, 5.33], ["Si", 7.15, 13.39, 0.89], ["Si", 0.77, 4.63, 7.15], ["Si", 13.29, 6.0, 0.94], ["Si", 1.52, 0.4, 14.06], ["Si", 1.83, 4.17, 3.12], ["Si", 5.0, 4.33, 11.53], ["Si", 14.48, 13.75, 11.98], ["Si", 10.77, 13.98, 13.04], ["Si", 11.57, 10.0, 1.27], ["Si", 2.03, 9.12, 3.65], ["Si", 8.79, 1.45, 10.03], ["Si", 1.01, 4.81, 12.17], ["Si", 14.16, 1.95, 4.47], ["Si", 11.89, 7.11, 5.16], ["Si", 3.05, 2.21, 0.05], ["Si", 8.68, 9.34, 9.56], ["Si", 2.14, 10.37, 10.36], ["Si", 10.14, 5.09, 12.86], ["Si", 9.54, 11.64, 10.65], ["Si", 3.25, 11.03, 0.02], ["Si", 12.37, 8.57, 12.02], ["Si", 13.9, 3.01, 12.32], ["Si", 4.86, 6.49, 6.72], ["Si", 1.17, 0.68, 7.73], ["Si", 7.23, 8.26, 4.5], ["Si", 11.14, 1.13, 2.18], ["Si", 5.27, 12.14, 12.63], ["Si", 13.29, 11.79, 8.19], ["Si", 4.4, 4.18, 5.99], ["Si", 4.87, 14.46, 12.05], ["Si", 8.83, 3.28, 13.84], ["Si", 12.75, 12.69, 13.2], ["Si", 8.41, 6.07, 9.1], ["Si", 8.48, 8.99, 14.13], ["Si", 11.75, 4.98, 6.33], ["Si", 1.22, 2.8, 8.68], ["Si", 3.64, 12.22, 5.23], ["Si", 0.79, 6.42, 13.95], ["Si", 1.46, 9.73, 1.28], ["Si", 6.3, 10.03, 3.02], ["Si", 7.01, 13.55, 5.92], ["Si", 1.54, 10.02, 13.04], ["Si", 10.63, 11.8, 4.18], ["Si", 3.62, 5.7, 2.4], ["Si", 9.52, 10.01, 7.39], ["Si", 1.49, 6.6, 8.39], ["Si", 13.39, 14.17, 7.67], ["Si", 3.06, 11.28, 7.45], ["Si", 6.24, 8.25, 13.57], ["Si", 11.45, 5.99, 2.93], ["Si", 3.59, 6.55, 11.16], ["Si", 11.0, 0.9, 8.81], ["Si", 10.94, 5.11, 10.49], ["Si", 5.46, 10.69, 7.46], ["Si", 12.38, 7.12, 10.1], ["Si", 14.36, 7.97, 4.73], ["Si", 6.58, 0.89, 1.99], ["Si", 8.13, 1.65, 12.28], ["Si", 4.83, 2.36, 7.5], ["Si", 1.66, 10.77, 5.27], ["Si", 12.85, 7.98, 2.51], ["Si", 6.09, 9.66, 9.54], ["Si", 3.39, 0.04, 4.24], ["Si", 9.28, 5.8, 2.09], ["Si", 3.4, 0.1, 10.07], ["Si", 5.66, 4.97, 1.33], ["Si", 14.42, 13.17, 2.77], ["Y", 11.56, 9.91, 9.46], ["Y", 9.18, 5.8, 5.0], ["Y", 5.77, 1.75, 10.16], ["Y", 13.88, 1.22, 10.08], ["Y", 13.83, 8.85, 14.4], ["Y", 2.56, 11.93, 2.75], ["Y", 10.61, 12.86, 7.12], ["Y", 3.74, 8.34, 8.71], ["Y", 7.94, 3.34, 2.3], ["Y", 13.15, 0.88, 14.15], ["Y", 11.1, 3.02, 4.33], ["Y", 6.81, 4.49, 7.48], ["Y", 13.84, 4.91, 4.13], ["Y", 4.63, 12.1, 9.88], ["Y", 7.87, 1.07, 7.45], ["Y", 11.78, 12.87, 1.39], ["Y", 11.01, 2.39, 11.7], ["Y", 7.26, 7.66, 1.79], ["Y", 12.85, 5.73, 12.7], ["Y", 7.96, 10.96, 5.24], ["Y", 7.39, 10.35, 11.87], ["Y", 10.09, 3.59, 8.12], ["Y", 9.15, 0.7, 0.31], ["Y", 4.24, 2.78, 2.46], ["Y", 12.14, 9.89, 6.03], ["Y", 5.76, 12.9, 3.42], ["Y", 2.2, 2.48, 5.66], ["Y", 8.92, 11.17, 1.74], ["Y", 1.06, 6.95, 2.15], ["Y", 0.49, 12.32, 0.16], ["Y", 0.88, 13.53, 5.51], ["Y", 0.52, 3.68, 0.38], ["Y", 7.89, 13.5, 12.28], ["Y", 7.13, 8.18, 7.27], ["Y", 4.05, 8.46, 1.48], ["Y", 12.37, 14.28, 4.47], ["Y", 1.3, 0.98, 2.37], ["Y", 7.67, 12.04, 8.56], ["Y", 4.26, 14.1, 7.19], ["Y", 11.85, 13.31, 10.43], ["Y", 6.29, 7.03, 10.73], ["Y", 11.27, 3.9, 0.84], ["Y", 13.89, 10.49, 3.21], ["Y", 10.15, 8.68, 3.54], ["Y", 3.46, 4.6, 8.89], ["Y", 5.89, 2.51, 13.82], ["Y", 8.02, 4.16, 11.04], ["Y", 5.88, 1.62, 4.93], ["Y", 6.05, 10.81, 0.34], ["Y", 5.96, 5.65, 4.17], ["Y", 13.88, 4.62, 9.78], ["Y", 2.52, 12.75, 12.26], ["Y", 10.5, 7.26, 7.87], ["Y", 7.56, 5.79, 13.94], ["Y", 14.05, 10.91, 11.34], ["Y", 2.41, 2.21, 11.82], ["Y", 9.64, 7.57, 11.53], ["Y", 13.24, 2.47, 7.01], ["Y", 2.32, 6.27, 5.37], ["Y", 10.71, 10.76, 13.13], ["Y", 0.71, 9.65, 7.71], ["Y", 4.48, 9.31, 5.14], ["Y", 10.74, 7.43, 0.3], ["Y", 0.8, 7.62, 11.16], ["Y", 3.47, 5.29, 13.87], ["Y", 13.6, 6.92, 7.32], ["Y", 4.27, 14.09, 0.31], ["Y", 4.13, 9.34, 12.14], ["Y", 1.22, 12.92, 9.22], ["Y", 8.97, 14.53, 3.94]]}, "run_times": ["melting and quenching, on the learned potential PET-MAD-XS, 3 runs (140 atoms): 590 to 651 s each on 4 vCPUs (Intel Xeon).", "relaxations with the learned potential PET-MAD, and not DFT, 4 runs (140 to 192 atoms): 22 to 47 s each on 4 vCPUs (AMD EPYC, Intel Xeon).", "PBEsol relaxation, in VASP, 8 runs (140 to 192 atoms): 328 to 3,852 s each on 32 vCPUs (AMD EPYC, Intel Xeon).", "r²SCAN single point with optical matrix elements, in VASP, 6 runs (140 to 192 atoms): 1,528 to 4,200 s each on 32 vCPUs (AMD EPYC, Intel Xeon).", "PBEsol single point with optical matrix elements, in VASP, 6 runs (140 to 192 atoms): 1,202 to 2,886 s each on 32 vCPUs (AMD EPYC, Intel Xeon).", "LDA single point with optical matrix elements, in VASP, 6 runs (140 to 192 atoms): 1,293 to 3,376 s each on 32 vCPUs (AMD EPYC, Intel Xeon)."]}